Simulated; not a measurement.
{"formula": "CsCeO(AsO4)", "space_group": "C2/c", "property": "relaxed structure and formation energy", "method": {"name": "r²SCAN", "program": "dft", "known_error": "On oxides and halides in our tests, it missed measured formation enthalpies by 0.07 eV per atom and volumes by 1% on average. Its competing phases and elements may have used any of our builds. Put on one zero, their energies agreed within 0.13 meV per atom in nine of ten, but about one magnetic run in fifty ended in another state."}, "notes": ["A learned potential took the relaxation's first steps, and DFT finished it. No distortion of lower symmetry was looked for, except any that an order of spins or orbitals brings, so the crystal may be unstable against one.", "The hull is built from a list of measured and predicted phases of these elements, in the same method. Most of those were relaxed by a learned potential and then loosely by DFT, which in a few left the potential's cell as it was.", "A label such as O1 counts that element's sites, in the structure's order.", "The formation energy is relative to bcc Cs, fcc Ce, black As (not its usual form) and O₂ molecules.", "Our list of phases has no other structure of this formula, so none was compared.", "The gap in r²SCAN is typically 20 to 30% too narrow, by our tests."], "structure": {"cell": {"a": 7.643, "b": 10.312, "c": 8.081, "beta": 115.36}, "sites": [["Cs", "4e", 0, 0.3372, 0.25], ["Ce", "4a", 0, 0, 0], ["As", "4e", 0, 0.6933, 0.25], ["O", "4e", 0, 0.0539, 0.25], ["O", "8f", 0.0746, 0.2103, 0.6216], ["O", "8f", 0.1851, 0.4036, 0.8862]], "relaxed_in": "r²SCAN", "before_relaxation": {"source": "a calculated one from the Alexandria database", "space_group": "C2/c", "cell": {"a": 7.73, "b": 10.369, "c": 8.174, "beta": 115.18}, "sites": [["Cs", "4e", 0, 0.3354, 0.25], ["Ce", "4a", 0, 0, 0], ["As", "4e", 0, 0.6918, 0.25], ["O", "4e", 0, 0.0511, 0.25], ["O", "8f", 0.0737, 0.2103, 0.6192], ["O", "8f", 0.1865, 0.4069, 0.8849]]}}, "values": {"formation_energy_eV_per_atom": -2.389, "energy_above_hull_meV_per_atom": 54, "cohesive_energy_eV_per_atom": 5.1, "band_gap_eV": 2.18, "gap_is_direct": true, "least_direct_gap_eV": 2.18, "density_g_per_cm3": 4.94, "volume_Å3_per_atom": 17.98, "magnetic_order": "none", "dimensions_of_bonding": 3, "is_polar": false, "nearest_neighbours_Å": {"As–O": 1.7, "Ce–O": 2.1, "Cs–O": 2.92}, "neighbours": {"Cs": "11 O (7 at 2.92 to 3.10 and 4 at 3.83 to 3.93 Å) [4 more O at 4.35 to 4.43 Å]", "Ce": "6 O (2 at 2.10, 2 at 2.35 and 2 at 2.39 Å, the nearest two 180° apart) [CeO₆ octahedron, uneven bonds, angles 79 to 101°]", "As": "4 O at 1.70 Å [AsO₄ tetrahedron]", "O1": "2 Ce at 2.10 Å (149° apart) and 1 Cs at 2.92 Å", "O2": "1 As at 1.70 Å, 1 Ce at 2.35 Å and 2 Cs at 3.00 and 3.10 Å", "O3": "1 As at 1.70 Å, 1 Ce at 2.39 Å and 3 Cs (1 at 3.00, 1 at 3.83 and 1 at 3.93 Å)"}, "shortest_distances_of_other_pairs_Å": {"Cs–As": 3.67, "Cs–Ce": 3.86}, "lowest_mixture_of_other_formulas": [{"formula": "Cs2Ce(AsO4)2", "space_group": "I4_1/amd", "share_of_atoms": 0.812, "formation_energy_eV_per_atom": -2.149, "structure_is_by_analogy": true}, {"formula": "CeO2", "space_group": "Fm-3m", "share_of_atoms": 0.188, "formation_energy_eV_per_atom": -3.718, "structure_is_from": "the Materials Project"}], "energy_above_that_mixture_meV_per_atom": 54}, "notes_on_the_results": {"notes": ["Through its 6 O, Ce shares corners with 2 Ce (Ce–O–Ce 149°) and 4 As. Through its 4 O, As shares corners with 4 Ce. That count leaves out Cs.", "No moments survive from a start with parallel spins.", "The band gap is direct, at the zone-boundary point k = (0.5, 0.5, 0). The valence bands are as high at the zone-boundary point k = (0, 1, 0), to within 0.01 eV. Here k is in the reciprocal axes of the conventional cell."]}, "run_times": {"relaxation_and_ground_state": ["The learned potential PET-MAD, first guess at the structure, which DFT may not use (16 atoms): 13 s on 4 vCPUs (Intel Xeon).", "r²SCAN single point (16 atoms, 36 k-points, spin-polarised): 27 s on 4 vCPUs (Intel Xeon).", "r²SCAN single point (16 atoms, 150 k-points): 7 s on 16 vCPUs (Intel Xeon).", "r²SCAN relaxation (16 atoms, 36 k-points, 6 steps): 13 s on 16 vCPUs (Intel Xeon).", "r²SCAN single point with band energies, 2 runs (16 atoms, 36 k-points): 10 s (bands at 89 k-points) and 10 s (bands at 41 k-points) on 16 vCPUs (Intel Xeon).", "Together these used 13 vCPU-minutes."]}}